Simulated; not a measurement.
{"formula": "Zr3AuIn2", "space_group": "P4/mmm", "property": "optical response and colour of a metal", "method": {"name": "r²SCAN", "program": "dft", "known_error": "In our tests on 21 metals, its reflectance near 633 nm missed the measured one by 4 percentage points in the median, but by 19 to 28 in copper, TiN and AuAl₂, and in an earlier test by 38 in VN."}, "notes": ["The spectrum is that of independent particles, without local fields or spin–orbit coupling. The free electrons' damping isn't calculated, but taken as 0.1 eV. The transitions between bands are smeared by 0.1 eV, and their lifetimes, which would smooth peaks and dips, are left out.", "A reflectance is a flat surface's at normal incidence, and the colour is that of its mirror reflection in daylight. They and ε are means over polarisations. The film is free-standing and has that mean ε, and the sunlight is AM1.5G. The sphere is far smaller than the wavelength, and a value for a range is a mean over photon energy.", "The lowest plasmon is taken as the first energy at which ε₁ rises through zero with an ε₂ under 2, or under 5 if that zero is sharp. The strongest peak of energy loss can lie far higher. Over 8 eV ε₁ often grazes zero, so the plasmon can be many eV wide, and another zero could have counted. Its energy hasn't been tested against measurement."], "values": {"unscreened_plasma_energy_of_free_electrons_eV": 4.3, "least_unscreened_plasma_energy_over_polarisations_eV": 3.62, "polarisation_of_plasmon_and_onset": "across c", "lowest_plasmon_eV": 14.0, "interband_onset_eV": null, "reflectance_percent": {"450 nm": 44, "550 nm": 45, "633 nm": 48, "650 nm": 49}, "permittivity_at_633_nm": {"ε1": 0.48, "ε2": 15}, "interband_ε2": {"0.5 eV": 56, "0.75 eV": 50, "1 eV": 38, "1.25 eV": 27, "1.5 eV": 18, "2 eV": 14, "3 eV": 15, "5 eV": 12}, "colour_CIELAB": {"L*": 73, "a*": 2, "b*": 1, "C*": 2}, "sunlight_absorbed_by_an_opaque_piece_percent": 44, "daylight_through_a_10_nm_film_percent": 31, "width_of_hyperbolic_range_eV": 0.0, "absorption_of_a_small_sphere_in_water_um2_per_um3": {"400 to 700 nm": 16, "700 to 1350 nm": 6.3}, "mean_interband_ε2_from_800_to_2500_nm": 37}, "structure": {"cell": {"a": 3.137, "c": 12.85}, "sites": [["Zr", "1a", 0, 0, 0], ["Zr", "2g", 0, 0, 0.3459], ["Au", "1d", 0.5, 0.5, 0.5], ["In", "2h", 0.5, 0.5, 0.173]], "relaxed_in": "r²SCAN", "starting_structure": "a calculated one from the Alexandria database"}, "ground_state": {"method": "r²SCAN", "program": "dft", "energy_above_hull_meV_per_atom": 13, "magnetic_order": "none"}, "notes_on_the_results": {"notes": ["The free electrons' plasma energy is 4.30 eV (4.6 across c and 3.6 along c). The plasmon is given for light polarised across c, where the crystal conducts best. That polarisation's ε₁ first rises through zero at 1.96 eV, but with an ε₂ of 14 that is too damped to count as a plasmon. The lowest zero that is sharp, or has little loss, is the plasmon at 14.00 eV.", "Up to 8 eV, the mean ε₂ of the transitions between bands has local peaks of 57 at 0.6 eV and 13 at 4.9 eV. For light polarised across c, the ε₂ of the transitions between bands is already over 1 at 0.3 eV, the lowest energy that is looked at, so no onset is given. A clear window, in which it stays under 1 just above the plasmon, is looked for only where the plasmon lies under 5 eV.", "The absorption of a small sphere of it in water has no strong, clear peak between 0.5 and 5 eV, but rises to 41 μm² per μm³ by 5 eV. The sphere's plasmon needs ε₁ near −3.5 and a small ε₂.", "From 4.85 eV to 6.07 eV, ε₁ is negative for one polarisation and positive for another, and that is the widest of several such stretches. But to count as hyperbolic it has to be larger in size than ε₂ in both, and no such range is 0.05 eV wide. Within that stretch it comes nearest at 5.72 eV, where ε is −4.1 + 8.9i across c and 2.9 + 9.1i along c."]}, "run_times": {"this_property": ["r²SCAN single point with independent-particle optics (6 atoms, 484 k-points, 242-point k-mesh for the optics, 95 bands, k·p interpolation between the k-points): 53 s on 4 vCPUs (AMD EPYC)."]}}